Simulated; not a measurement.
{"series": "Responses to fields and strains: AlN with n Y on cation sites, in a cell of 48 formula units, as a film at +3% strain", "what_changes": "the number n", "about": "These values are gathered from the members' own records, and the series may have further members that aren't given here. A pair of members is compared in the methods that have both. The methods disagree on it if two put it in opposite orders, each by more than any stated margin, and it's otherwise too close to tell if one is within that margin. Signs are counted likewise. A percentage is null where the mean size is within the margin. Agreement between methods doesn't show that they're right.", "quantities": [{"quantity": "the wurtzite phase's static permittivity along c", "methods_and_checks": ["DFT, for one domain at 0 K, from structures that the learned potential PET-MAD proposed. Each functional has its own relaxations. Against measurements, the static permittivity of stress-free cells in r²SCAN+rVV10 had errors of −35 to +15% (9 values) in AlN and its alloys."], "members": [{"member": "n = 0 (Al48N48)", "r²SCAN+rVV10": 9.77, "r²SCAN": 9.76, "PBEsol": 10.56, "LDA": 10.27}, {"member": "n = 4 (Al44Y4N48)", "r²SCAN+rVV10": 11.05, "r²SCAN": 11.05, "PBEsol": 11.99, "LDA": 11.69}, {"member": "n = 8 (Al40Y8N48)", "r²SCAN+rVV10": 12.2, "r²SCAN": 12.22, "PBEsol": 13.27, "LDA": 12.93}, {"member": "n = 16 (Al32Y16N48)", "r²SCAN+rVV10": 15.01, "r²SCAN": 15.14, "PBEsol": 16.25, "LDA": 15.77}], "agreement": {"margin": 0.05, "all methods": {"on_each_member's_sign": {"agree": 4, "disagree": 0}, "on_each_pair's_order": {"agree": 6, "disagree": 0}}, "r²SCAN against r²SCAN+rVV10": {"on_each_member's_sign": {"agree": 4, "disagree": 0}, "on_each_pair's_order": {"agree": 6, "disagree": 0}, "mean_difference": 0.035, "mean_absolute_difference_as_percent_of_the_mean_size": 0.3, "mean_absolute_difference_in_changes_between_members_as_percent_of_their_mean_size": 2.6}, "PBEsol against r²SCAN+rVV10": {"on_each_member's_sign": {"agree": 4, "disagree": 0}, "on_each_pair's_order": {"agree": 6, "disagree": 0}, "mean_difference": 1.01, "mean_absolute_difference_as_percent_of_the_mean_size": 8.4, "mean_absolute_difference_in_changes_between_members_as_percent_of_their_mean_size": 8.8}, "LDA against r²SCAN+rVV10": {"on_each_member's_sign": {"agree": 4, "disagree": 0}, "on_each_pair's_order": {"agree": 6, "disagree": 0}, "mean_difference": 0.657, "mean_absolute_difference_as_percent_of_the_mean_size": 5.5, "mean_absolute_difference_in_changes_between_members_as_percent_of_their_mean_size": 5.2}}}, {"quantity": "the wurtzite phase's e33, in C/m²", "methods_and_checks": ["DFT, for one domain at 0 K, from structures that the learned potential PET-MAD proposed. Each functional has its own relaxations. Against measurements, the constants e of stress-free cells in r²SCAN+rVV10 had errors of −13 to +24% (14 values) in AlN and its alloys."], "members": [{"member": "n = 0 (Al48N48)", "r²SCAN+rVV10": 2.13, "r²SCAN": 2.08, "PBEsol": 2.25, "LDA": 2.32}, {"member": "n = 4 (Al44Y4N48)", "r²SCAN+rVV10": 2.32, "r²SCAN": 2.26, "PBEsol": 2.49, "LDA": 2.56}, {"member": "n = 8 (Al40Y8N48)", "r²SCAN+rVV10": 2.33, "r²SCAN": 2.27, "PBEsol": 2.53, "LDA": 2.6}, {"member": "n = 16 (Al32Y16N48)", "r²SCAN+rVV10": 2.51, "r²SCAN": 2.46, "PBEsol": 2.73, "LDA": 2.79}], "agreement": {"margin": 0.015, "all methods": {"on_each_member's_sign": {"agree": 4, "disagree": 0}, "on_each_pair's_order": {"agree": 5, "disagree": 0, "too_close_to_tell": 1}}, "r²SCAN against r²SCAN+rVV10": {"on_each_member's_sign": {"agree": 4, "disagree": 0}, "on_each_pair's_order": {"agree": 5, "disagree": 0, "too_close_to_tell": 1}, "mean_difference": -0.055, "mean_absolute_difference_as_percent_of_the_mean_size": 2.4, "mean_absolute_difference_in_changes_between_members_as_percent_of_their_mean_size": 3.5}, "PBEsol against r²SCAN+rVV10": {"on_each_member's_sign": {"agree": 4, "disagree": 0}, "on_each_pair's_order": {"agree": 5, "disagree": 0, "too_close_to_tell": 1}, "mean_difference": 0.178, "mean_absolute_difference_as_percent_of_the_mean_size": 7.6, "mean_absolute_difference_in_changes_between_members_as_percent_of_their_mean_size": 28.7}, "LDA against r²SCAN+rVV10": {"on_each_member's_sign": {"agree": 4, "disagree": 0}, "on_each_pair's_order": {"agree": 5, "disagree": 0, "too_close_to_tell": 1}, "mean_difference": 0.245, "mean_absolute_difference_as_percent_of_the_mean_size": 10.5, "mean_absolute_difference_in_changes_between_members_as_percent_of_their_mean_size": 26.1}}}, {"quantity": "the wurtzite phase's d33 with its plane clamped, in pm/V", "methods_and_checks": ["DFT, for one domain at 0 K, from structures that the learned potential PET-MAD proposed. Each functional has its own relaxations. Against measurements, the constants d of stress-free cells in r²SCAN+rVV10 had errors of −22 to +28% (9 values) in AlN and its alloys."], "members": [{"member": "n = 0 (Al48N48)", "r²SCAN+rVV10": 7.27, "r²SCAN": 7.08, "PBEsol": 8.55, "LDA": 8.44}, {"member": "n = 4 (Al44Y4N48)", "r²SCAN+rVV10": 8.99, "r²SCAN": 8.71, "PBEsol": 10.82, "LDA": 10.67}, {"member": "n = 8 (Al40Y8N48)", "r²SCAN+rVV10": 9.69, "r²SCAN": 9.44, "PBEsol": 11.85, "LDA": 11.61}, {"member": "n = 16 (Al32Y16N48)", "r²SCAN+rVV10": 12.64, "r²SCAN": 12.45, "PBEsol": 15.28, "LDA": 14.75}], "agreement": {"margin": 0.05, "all methods": {"on_each_member's_sign": {"agree": 4, "disagree": 0}, "on_each_pair's_order": {"agree": 6, "disagree": 0}}, "r²SCAN against r²SCAN+rVV10": {"on_each_member's_sign": {"agree": 4, "disagree": 0}, "on_each_pair's_order": {"agree": 6, "disagree": 0}, "mean_difference": -0.228, "mean_absolute_difference_as_percent_of_the_mean_size": 2.4, "mean_absolute_difference_in_changes_between_members_as_percent_of_their_mean_size": 2.0}, "PBEsol against r²SCAN+rVV10": {"on_each_member's_sign": {"agree": 4, "disagree": 0}, "on_each_pair's_order": {"agree": 6, "disagree": 0}, "mean_difference": 1.98, "mean_absolute_difference_as_percent_of_the_mean_size": 20.5, "mean_absolute_difference_in_changes_between_members_as_percent_of_their_mean_size": 26.2}, "LDA against r²SCAN+rVV10": {"on_each_member's_sign": {"agree": 4, "disagree": 0}, "on_each_pair's_order": {"agree": 6, "disagree": 0}, "mean_difference": 1.72, "mean_absolute_difference_as_percent_of_the_mean_size": 17.8, "mean_absolute_difference_in_changes_between_members_as_percent_of_their_mean_size": 18.2}}}, {"quantity": "the wurtzite phase's thickness coupling kt², in %", "methods_and_checks": ["DFT, for one domain at 0 K, from structures that the learned potential PET-MAD proposed. Each functional has its own relaxations. Against measurements, the coupling of stress-free cells in r²SCAN+rVV10 had errors of −4 to +94% (7 values) in AlN and its alloys."], "members": [{"member": "n = 0 (Al48N48)", "r²SCAN+rVV10": 15.2, "r²SCAN": 14.6, "PBEsol": 17.1, "LDA": 17.7}, {"member": "n = 4 (Al44Y4N48)", "r²SCAN+rVV10": 17.6, "r²SCAN": 16.7, "PBEsol": 20.2, "LDA": 20.9}, {"member": "n = 8 (Al40Y8N48)", "r²SCAN+rVV10": 17.3, "r²SCAN": 16.5, "PBEsol": 20.3, "LDA": 20.8}, {"member": "n = 16 (Al32Y16N48)", "r²SCAN+rVV10": 19.3, "r²SCAN": 18.6, "PBEsol": 22.5, "LDA": 22.8}], "agreement": {"margin": 0.15, "all methods": {"on_each_member's_sign": {"agree": 4, "disagree": 0}, "on_each_pair's_order": {"agree": 5, "disagree": 0, "too_close_to_tell": 1}}, "r²SCAN against r²SCAN+rVV10": {"on_each_member's_sign": {"agree": 4, "disagree": 0}, "on_each_pair's_order": {"agree": 6, "disagree": 0}, "mean_difference": -0.75, "mean_absolute_difference_as_percent_of_the_mean_size": 4.3, "mean_absolute_difference_in_changes_between_members_as_percent_of_their_mean_size": 7.9}, "PBEsol against r²SCAN+rVV10": {"on_each_member's_sign": {"agree": 4, "disagree": 0}, "on_each_pair's_order": {"agree": 5, "disagree": 0, "too_close_to_tell": 1}, "mean_difference": 2.67, "mean_absolute_difference_as_percent_of_the_mean_size": 15.4, "mean_absolute_difference_in_changes_between_members_as_percent_of_their_mean_size": 34.1}, "LDA against r²SCAN+rVV10": {"on_each_member's_sign": {"agree": 4, "disagree": 0}, "on_each_pair's_order": {"agree": 5, "disagree": 0, "too_close_to_tell": 1}, "mean_difference": 3.2, "mean_absolute_difference_as_percent_of_the_mean_size": 18.4, "mean_absolute_difference_in_changes_between_members_as_percent_of_their_mean_size": 25.4}}}, {"quantity": "the wurtzite phase's C33, in GPa", "methods_and_checks": ["DFT, for one domain at 0 K, from structures that the learned potential PET-MAD proposed. Each functional has its own relaxations. Against measurements, the stiffness of stress-free cells in r²SCAN+rVV10 had errors of −16 to +14% (19 values) in AlN and its alloys."], "members": [{"member": "n = 0 (Al48N48)", "r²SCAN+rVV10": 293.0, "r²SCAN": 294.0, "PBEsol": 264.0, "LDA": 275.0}, {"member": "n = 4 (Al44Y4N48)", "r²SCAN+rVV10": 258.0, "r²SCAN": 260.0, "PBEsol": 230.0, "LDA": 240.0}, {"member": "n = 8 (Al40Y8N48)", "r²SCAN+rVV10": 240.0, "r²SCAN": 241.0, "PBEsol": 213.0, "LDA": 224.0}, {"member": "n = 16 (Al32Y16N48)", "r²SCAN+rVV10": 199.0, "r²SCAN": 198.0, "PBEsol": 179.0, "LDA": 189.0}], "agreement": {"margin": 1.5, "all methods": {"on_each_member's_sign": {"agree": 4, "disagree": 0}, "on_each_pair's_order": {"agree": 6, "disagree": 0}}, "r²SCAN against r²SCAN+rVV10": {"on_each_member's_sign": {"agree": 4, "disagree": 0}, "on_each_pair's_order": {"agree": 6, "disagree": 0}, "mean_difference": 0.75, "mean_absolute_difference_as_percent_of_the_mean_size": 0.5, "mean_absolute_difference_in_changes_between_members_as_percent_of_their_mean_size": 3.0}, "PBEsol against r²SCAN+rVV10": {"on_each_member's_sign": {"agree": 4, "disagree": 0}, "on_each_pair's_order": {"agree": 6, "disagree": 0}, "mean_difference": -26.0, "mean_absolute_difference_as_percent_of_the_mean_size": 10.5, "mean_absolute_difference_in_changes_between_members_as_percent_of_their_mean_size": 9.3}, "LDA against r²SCAN+rVV10": {"on_each_member's_sign": {"agree": 4, "disagree": 0}, "on_each_pair's_order": {"agree": 6, "disagree": 0}, "mean_difference": -15.5, "mean_absolute_difference_as_percent_of_the_mean_size": 6.3, "mean_absolute_difference_in_changes_between_members_as_percent_of_their_mean_size": 8.7}}}]}